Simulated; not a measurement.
{"formula": "Y5Sn3", "space_group": "P6_3/mcm", "property": "relaxed structure and ground state", "method": {"name": "revPBE+D3", "program": "dft", "in_general": "The crystal is relaxed with density functional theory in a plane-wave PAW code, using revPBE+D3, with spin. That is revPBE, a GGA functional, with the D3(BJ) correction for dispersion forces. DFT starts from a learned potential's guess (PET-MAD or PET-OMat) where that lies near the starting structure, and from the starting structure too where the guess goes far. A few collinear magnetic orders are tried wherever a moment survives, and the relaxation keeps the starting symmetry unless such an order lowers it. All this is at 0 K, for perfectly ordered crystals, without zero-point energy, spin–orbit coupling or a Hubbard U."}, "structure": {"cell": {"a": 8.866, "c": 6.447}, "sites": [["Y", "4d", "1/3", "2/3", 0], ["Y", "6g", 0.2379, 0, 0.25], ["Sn", "6g", 0.6044, 0, 0.25]], "relaxed_in": "revPBE+D3", "starting_structure": "a measured one from the Crystallography Open Database", "before_relaxation": {"space_group": "P6_3/mcm", "cell": {"a": 8.902, "c": 6.536}, "sites": [["Y", "4d", "1/3", "2/3", 0], ["Y", "6g", 0.25, 0, 0.25], ["Sn", "6g", 0.61, 0, 0.25]]}}, "values": {"volume_Å3_per_atom": 27.43, "density_g_per_cm3": 6.06, "formation_energy_eV_per_atom": -0.83, "band_gap_eV": 0.0, "magnetic_order": "none"}, "measured": ["Measured at an unlisted temperature: a = 8.902 Å and c = 6.536 Å (Acta Chemica Scandinavica 18, 2394, 1964; COD 1527516). The relaxed volume is 2.2% smaller. In the measured cell, the relaxed fractional coordinates put every atom within 0.11 Å of its measured place."], "notes_on_the_results": {"notes": ["Relaxed Y₅Sn₃: space group P6_3/mcm, 16 atoms in the primitive cell, 27.43 Å³ per atom, 6.06 g/cm³", "Neighbours: Y1 has 6 Sn at 3.16 Å and 8 Y (2 at 3.22 and 6 at 3.81 Å). Y2 has 5 Sn (2 at 3.06, 1 at 3.25 and 2 at 3.51 Å) and 10 Y (2 at 3.65, 4 at 3.81 and 4 at 3.85 Å). Sn has 9 Y at 3.06 to 3.51 Å. The shortest Sn–Sn distance is 3.72 Å.", "Formation energy: −0.830 eV per atom, from hcp Y (space group P6_3/mmc) and white Sn (space group I4_1/amd; revPBE+D3 puts this form 96 meV per atom lower than grey Sn).", "Magnetism: no moments. No lower state came from starting with parallel or opposed spins.", "Band gap (revPBE+D3): none, so it is a metal. The density of states at the Fermi level, averaged over about 0.1 eV, is 0.56 per eV per atom."]}, "run_times": {"this_calculation": ["revPBE+D3 single point, 9 runs (16 atoms): from 8 s (96 k-points, light settings) to 24 s (96 k-points, spin-polarised, light settings) on 4 vCPUs (AMD EPYC), summing to 2.5 min.", "revPBE+D3 single point, 2 runs (32 atoms, 48 k-points, spin-polarised, light settings): 24 to 38 s each on 16 vCPUs (Intel Xeon).", "revPBE+D3 relaxation (16 atoms, 150 k-points, 6 steps): 15 s on 16 vCPUs (AMD EPYC).", "revPBE+D3 single point with band energies (16 atoms, 150 k-points, bands at 68 k-points): 12 s on 16 vCPUs (Intel Xeon).", "s-dftd3, D3 dispersion energies at several volumes (16 atoms): 1 s on 4 vCPUs (AMD EPYC).", "Together these used 34 vCPU-minutes."]}}